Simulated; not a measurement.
{"material": "amorphous As₂₀Ga₁₅Ge₉Te₅₆", "nominal_atomic_percent": {"As": 20.0, "Ga": 15.0, "Ge": 9.0, "Te": 56.0}, "how_its_cells_were_made": "A learned potential (a NEP) cooled 6 melts of about 100 atoms (starting temperature 1200 K) at 0.7 K/ps, under 0.3 GPa, and another, PET-MAD, annealed them. VASP, in r²SCAN+rVV10 without spin, then relaxed each glass's atoms and volume at 0 K. The melts were cooled under a load, which was chosen to bring six trial glasses near their measured densities. So fast a quench leaves more disorder than a real glass has, and the composition may really crystallise or unmix.", "cell": "Number 1 of 6. One cell's values scatter about the glass's.", "atoms_in_the_cell": {"As": 19, "Ga": 15, "Ge": 9, "Te": 55}, "structure": {"method": "A learned potential's quench, last relaxed in r²SCAN+rVV10 by our DFT code.", "cubic_cell_side_angstrom": 14.744, "positions_angstrom": {"As": [[12.69, 3.7, 1.19], [4.11, 10.72, 0.9], [14.01, 3.75, 12.09], [3.74, 9.06, 10.06], [1.24, 6.09, 9.11], [1.74, 3.6, 12.09], [6.24, 11.22, 12.12], [9.25, 6.06, 5.7], [5.98, 8.17, 6.47], [14.39, 2.09, 2.25], [0.09, 11.77, 14.38], [4.91, 9.63, 13.58], [11.59, 9.0, 13.61], [9.42, 9.09, 12.39], [8.85, 2.93, 11.05], [11.76, 1.89, 14.54], [6.44, 8.59, 0.45], [1.77, 1.55, 5.61], [8.53, 11.3, 13.09]], "Ga": [[8.18, 6.28, 10.18], [13.9, 8.8, 5.28], [7.85, 0.07, 4.25], [5.32, 3.51, 8.83], [12.57, 4.99, 5.52], [4.74, 12.13, 8.38], [14.48, 12.72, 5.36], [7.63, 4.87, 1.54], [4.9, 0.26, 10.91], [11.89, 12.8, 12.11], [7.93, 1.31, 1.4], [7.66, 10.97, 3.85], [8.03, 10.4, 0.62], [11.65, 7.7, 8.54], [3.19, 0.22, 7.08]], "Ge": [[13.13, 9.39, 11.7], [7.88, 7.5, 13.61], [0.44, 6.4, 3.0], [14.35, 1.57, 6.76], [3.84, 5.83, 2.46], [13.87, 1.6, 13.33], [1.73, 2.73, 9.75], [2.29, 8.85, 1.0], [5.29, 3.15, 4.59]], "Te": [[14.01, 3.02, 8.89], [9.54, 6.11, 0.29], [11.07, 6.31, 3.82], [13.85, 5.27, 14.22], [6.54, 14.12, 9.05], [0.54, 10.92, 2.12], [1.16, 14.42, 3.91], [6.25, 5.66, 3.68], [2.78, 3.74, 3.51], [10.92, 5.27, 7.63], [14.03, 14.27, 11.79], [2.34, 6.08, 11.48], [5.62, 13.61, 13.03], [13.34, 7.09, 10.45], [10.91, 1.45, 10.8], [1.18, 1.53, 0.19], [12.47, 0.27, 1.78], [11.79, 11.46, 14.41], [5.95, 9.71, 8.7], [5.45, 9.74, 4.47], [12.55, 2.41, 5.11], [0.71, 9.66, 12.89], [5.08, 2.83, 11.29], [8.1, 12.73, 5.83], [2.13, 8.32, 8.13], [11.84, 9.48, 6.69], [10.21, 5.03, 11.32], [1.08, 10.51, 5.66], [12.36, 11.21, 10.08], [13.8, 13.9, 7.65], [10.99, 13.44, 6.54], [9.4, 3.12, 2.63], [7.6, 1.92, 13.67], [8.68, 8.61, 6.4], [6.25, 6.67, 11.81], [7.07, 5.25, 8.06], [0.08, 6.29, 5.77], [9.31, 8.68, 9.59], [6.6, 12.38, 1.73], [5.68, 1.01, 2.88], [9.63, 9.86, 2.6], [5.87, 3.91, 14.63], [2.4, 0.16, 9.65], [9.58, 13.97, 11.83], [12.13, 12.3, 4.27], [3.9, 12.73, 6.04], [2.64, 7.91, 3.56], [3.03, 11.58, 10.3], [3.57, 6.37, 14.73], [13.48, 8.64, 2.62], [8.54, 2.47, 5.19], [5.69, 1.39, 7.15], [2.9, 4.12, 7.84], [2.57, 12.74, 0.3], [9.17, 13.84, 2.05]]}}, "density": {"method": "The volume that VASP's r²SCAN+rVV10 gave after the learned potential's quench.", "known_error": "It was about 4% under the measured density in 32 chalcogenide glasses and films.", "g_per_cm3": 5.25}, "thermal_conductivity": {"method": "Calculated by the harmonic theory of Allen and Feldman, in r²SCAN+rVV10 without spin, by our plane-wave PAW DFT code. That relaxed the cell's atoms again at its volume, to 0.003 eV/Å, and found its force constants by perturbation theory, at 420 eV and Γ. They were interpolated to 4×4×4 wavevectors, with the long-ranged forces of the Born charges. A mode's diffusivity sums its couplings to the others by the heat flux, and we gave that sum's delta function a Gaussian's standard deviation of 0.34 meV, which is four spacings of the lower half of the modes. The modes have Bose–Einstein statistics, and the structure is frozen at every temperature. Anharmonicity, the long free paths of sound waves, any electrons' heat and a film's interfaces are left out.", "known_error": "It usually reads low, and it failed its check on changes. For about 35 chalcogenide glasses and films at room temperature, it gave a median of about 0.75 of the measured value, and 0.6 to 1.15 for eight in ten. Most bulk selenides read about 0.7, as did Ge₂Sb₂Te₅, the best-measured film, while one laboratory's films and two Te-rich glasses mostly read high. It followed the changes among bulk Ge–Ga–Se glasses, but among like tellurides it did worse than assuming none. Other temperatures are unchecked, and many such glasses soften or crystallise below 600 K.", "at_300_k_w_per_m_k": 0.13, "along_x_y_and_z_at_300_k_w_per_m_k": [0.125, 0.147, 0.119], "by_temperature_w_per_m_k": {"100 K": 0.121, "150 K": 0.126, "200 K": 0.129, "250 K": 0.13, "300 K": 0.13, "400 K": 0.131, "500 K": 0.131, "600 K": 0.132}}, "dielectric_response": {"method": "Perturbation theory in r²SCAN+rVV10 by our DFT code, on one shifted k-point, with the ions' part from the harmonic modes at Γ. One soft mode can dominate that part in a cell.", "known_error": "These weren't checked against measurements, and defect levels in a quenched cell's gap can inflate them. In 99 chalcogenide cells the electronic constant was a median 6% above that of a method in VASP, and the static one 9%. In this cell, the program warned that the k-points may be too few for this response.", "electronic_dielectric_constant": 13.6, "static_dielectric_constant": 22.9, "mean_born_charges_e": {"As": 0.54, "Ga": 2.27, "Ge": 2.02, "Te": -1.14}}, "run_times": ["r²SCAN+rVV10 relaxation, perturbation theory with a field and Allen–Feldman sums in our DFT code (98 atoms): 3,862 s on 16 vCPUs (AMD EPYC)."]}